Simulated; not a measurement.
{"material": "amorphous La₂Hf₂O₇", "defect": "Nb in place of Hf", "method": "These results are calculated by density functional theory, in the hybrid HSE06 unless a key names another functional. The film is modelled by 6 periodic cells, with no surface, which were chosen from 8 for a low energy and a wide gap. First the learned potential PET-MAD-S 1.6 quenched them from the melt at about 80 K/ps, with springs to keep hot anions from pairing. r²SCAN then aged each by keeping whichever of over 100 local disturbances lowered it, and r²SCAN+rVV10 relaxed it to zero stress. Plain r²SCAN then relaxed its atoms once more. Each site is a random Hf atom of a cell. The film only relaxes about the defect, and isn't melted or annealed with it, so an impurity that was there during growth may be bonded otherwise. Our plane-wave PAW DFT code relaxed each charge at fixed volume and spin, first in r²SCAN (500 eV) from distorted starts and from the neighbouring charges' structures, and then in HSE06 (450 eV) from the best of those, at Γ. Spin–orbit coupling and zero-point motion are left out. Charged cells have Kumagai and Oba's correction, and vertical levels that of Gake et al., both in our own code, with the film's dielectric constants from perturbation theory in r²SCAN, at Γ in one to three of its cells.", "known_error": "In our tests, mostly on vacancies, H and main-group guests in oxides and nitrides, a site's thermodynamic level in HSE06 moved by 0.05 eV in VASP at the same structures (root mean square), by 0.2 in a cell four times as large, and by 0.2 with 60% more starts, which moved a mean of six sites by 0.1. Most hardly moved, and a few by 1 eV or more. Those starts moved HSE06's vertical levels by 0.4 eV, and formation energies in both HSE06 and r²SCAN by 0.2, apart from two sites in Si₃N₄. Where we compared them, HSE06's gaps of such cells lay from about 1.5 eV under measured ones (SiO₂ and AlN) to about 1 over (Nb₂O₅), so whether a level near an edge is in a real film's gap isn't settled.", "check_against_measurements": "In HSE06, eleven vertical levels in amorphous oxides were 0.9 eV from measured absorption, photoemission and detrapping energies (root mean square), which misses our bar of 0.6, though an absorption also has the attraction that these leave out. The error in a change was 1.2 eV, against 2.1 for predicting none. HSE06's thermodynamic levels in two silicate glasses failed against redox potentials in melts: under 80% of pairs were in order, and changes were worse than predicting none. A melt compensates each charge and these cells don't, and the errors follow the defect's charge, by about 1 eV for each unit.", "definitions": "A level is the Fermi level at which two relaxed charges are equal in energy, whatever barrier lies between them. A vertical level keeps the atoms of its first charge, and has no attraction between electron and hole. Each method's edges are its own highest filled and lowest empty levels of the same cell with nothing added. They can be tail states, and they and the film's own traps can lie on the miscoordinated atoms that a fast quench leaves. U is the level at which a charge gains an electron less that at which it loses one. It is given only at sites where every carrier is on or beside the defect, and the spin on the Nb changes in both steps with no bond between anions made or broken, so its mean needn't be the difference of the mean levels. A carrier counts as spread if under about half of it lies in a sphere of 15 atoms' volume. So small a cell can't hold a shallow, hydrogen-like state. A state with no unpaired electron is spin-restricted. Each method has its own state of each charge, which is the lowest that it found, except that one with a spread carrier has to be 0.7 eV lower to count, and one with a carrier trapped elsewhere 0.5 eV. Charges that weren't tried can be lower, as the film itself can trap further carriers. A bond is any contact within 0.45 Å of the covalent radii's sum that no third atom bridges at over 80°. Formation energies have the Fermi level at the method's own valence edge, and exchange atoms with bcc Nb and hcp Hf. They leave out what the glass itself gained, where undoing the defect shows a gain. If the Nb held all the change, its formal valence would be the charge plus 4. An atom's spin or share is that in its Voronoi cell.", "charges_tried": ["+1", "0", "−1"], "site": "5 of 6", "place_angstrom": [6.0, 10.25, 0.56], "bonds_of_the_Hf_that_was_there_in_r2scan": "O at 2.01, O at 2.05, O at 2.08, O at 2.14, O at 2.15, O at 2.17 Å", "the_host_cells_atoms_by_number_of_bonds_in_r2scan": {"Hf": {"5": 2, "6": 14, "7": 4}, "La": {"5": 2, "6": 7, "7": 5, "8": 5, "9": 1}, "O": {"3": 24, "4": 44, "5": 2}}, "structure_before_relaxing_made_from_the_r2scan_host": {"lattice_angstrom": [[11.899, -0.365, -0.231], [-0.368, 11.691, 0.046], [-0.236, 0.042, 11.936]], "positions_angstrom": {"Hf1": [4.36, 4.83, 10.42], "Hf2": [-0.36, 4.42, 7.81], "Hf3": [10.73, 1.44, 4.86], "Hf4": [8.72, 1.17, 11.61], "Hf5": [6.65, 6.74, 0.29], "Hf6": [11.74, 10.72, 6.38], "Hf7": [5.4, 2.03, 7.09], "Hf8": [2.79, 7.73, 11.57], "Hf9": [5.61, 8.45, 5.95], "Hf10": [6.5, 5.55, 7.18], "Hf11": [2.76, 11.02, 0.64], "Hf12": [8.7, 8.66, 7.18], "Hf13": [7.12, 3.21, 9.58], "Hf14": [0.74, 11.74, 2.92], "Hf15": [0.23, 8.79, 0.29], "Hf16": [10.09, 6.16, 1.78], "Hf17": [4.62, 1.49, 10.52], "Hf18": [5.5, 7.94, 9.35], "Hf19": [1.85, 5.92, 2.36], "La20": [-0.14, 8.06, 8.84], "La21": [0.71, 4.79, 11.11], "La22": [3.4, 2.8, 1.83], "La23": [7.31, 3.71, 1.19], "La24": [11.99, 7.3, 4.8], "La25": [2.93, 6.33, 7.58], "La26": [9.12, 5.72, 10.31], "La27": [10.98, 2.93, 1.85], "La28": [7.02, 1.03, 3.57], "La29": [3.44, -0.05, 5.24], "La30": [1.87, 1.81, 8.21], "La31": [3.19, 10.28, 8.99], "La32": [7.8, 8.74, 3.3], "La33": [9.36, 0.71, 7.9], "La34": [5.45, 5.25, 4.05], "La35": [9.36, 4.45, 4.96], "La36": [8.66, 9.44, 10.55], "La37": [0.07, 0.48, 10.92], "La38": [1.88, 3.38, 5.0], "La39": [3.7, 8.69, 3.12], "O40": [1.29, 7.78, 7.06], "O41": [9.64, 0.12, 10.1], "O42": [6.62, 1.69, 10.95], "O43": [0.68, 1.42, 6.04], "O44": [7.0, 8.5, 1.05], "O45": [8.78, 3.09, 10.68], "O46": [7.85, 4.75, 8.45], "O47": [10.32, 2.72, 6.73], "O48": [5.09, 5.92, 8.73], "O49": [0.65, 10.6, 4.66], "O50": [2.71, 0.61, 10.42], "O51": [10.71, 8.88, 6.57], "O52": [8.85, 2.06, 4.51], "O53": [3.42, 2.11, 6.47], "O54": [6.28, 10.62, 2.55], "O55": [11.52, 3.2, 4.21], "O56": [5.49, 9.63, 10.47], "O57": [7.5, 9.18, 5.56], "O58": [4.84, 6.54, 6.11], "O59": [4.14, 9.15, 0.79], "O60": [2.59, 5.08, 9.62], "O61": [9.22, 4.46, 2.61], "O62": [2.23, 7.07, 4.05], "O63": [4.69, 6.82, 11.15], "O64": [7.81, 10.96, 0.09], "O65": [1.83, 11.06, 7.26], "O66": [4.22, 9.64, 5.16], "O67": [-0.05, 6.1, 2.98], "O68": [11.06, 9.44, 10.42], "O69": [7.27, 1.94, 8.03], "O70": [8.5, 1.77, 1.54], "O71": [8.41, 5.88, 0.6], "O72": [2.38, 1.5, 3.67], "O73": [8.27, 10.13, 8.27], "O74": [9.85, 11.44, 5.93], "O75": [7.48, 5.72, 5.44], "O76": [6.91, 7.59, 7.59], "O77": [1.32, 3.99, 1.63], "O78": [6.42, 4.71, 10.98], "O79": [11.2, 5.35, 9.08], "O80": [2.66, 5.85, 12.44], "O81": [10.92, 1.37, 0.15], "O82": [5.02, 3.19, 9.2], "O83": [7.24, 7.44, 10.39], "O84": [5.66, 3.89, 6.37], "O85": [4.77, 9.0, 7.75], "O86": [11.01, 5.53, 6.2], "O87": [10.32, 7.76, 0.46], "O88": [5.79, 7.75, 3.93], "O89": [1.85, 9.72, 11.23], "O90": [11.32, 0.68, 3.07], "O91": [0.34, 10.52, 1.32], "O92": [1.78, 7.91, 1.48], "O93": [3.21, 4.65, 3.4], "O94": [5.77, 2.87, 2.82], "O95": [1.49, 4.3, 7.12], "O96": [9.46, 7.66, 8.78], "O97": [2.02, 0.97, 1.05], "O98": [0.25, 3.07, 9.37], "O99": [-0.05, 0.22, 8.43], "O100": [5.94, 5.64, 1.81], "O101": [0.79, 7.34, 10.96], "O102": [4.95, 0.15, 0.26], "O103": [3.96, 3.14, 11.55], "O104": [9.7, 7.32, 3.42], "O105": [10.92, 4.94, 0.22], "O106": [3.21, 7.97, 9.54], "O107": [2.75, 10.79, 2.68], "O108": [4.66, 0.71, 8.61], "O109": [5.71, 0.85, 5.55], "Nb110": [6.0, 10.25, 0.56]}}, "gap_in_hse06_ev": 5.45, "gap_in_r2scan_ev": 4.37, "levels": [{"charges": "+1/0", "above_valence_edge_in_hse06_ev": 3.88, "below_conduction_edge_in_hse06_ev": 1.57, "above_valence_edge_in_r2scan_ev": 3.24}, {"charges": "0/−1", "above_valence_edge_in_hse06_ev": 4.63, "below_conduction_edge_in_hse06_ev": 0.82, "above_valence_edge_in_r2scan_ev": 3.81}], "vertical_levels": [{"from_charge": "+1", "to_charge": "0", "above_valence_edge_in_hse06_ev": 5.01, "below_conduction_edge_in_hse06_ev": 0.44}, {"from_charge": "0", "to_charge": "+1", "above_valence_edge_in_hse06_ev": 2.71, "below_conduction_edge_in_hse06_ev": 2.74}, {"from_charge": "−1", "to_charge": "0", "above_valence_edge_in_hse06_ev": 3.38, "below_conduction_edge_in_hse06_ev": 2.07}], "u_by_charge_in_hse06_ev": {"0": 0.75}, "states_in_hse06": [{"charge": "+1", "unpaired_electrons": 0, "lowest_of_the_charges_tried_at_fermi_levels": "below 3.88 eV", "formation_energy_in_r2scan_ev": -0.04, "correction_included_in_hse06_ev": 0.01, "bonds_of_the_added_Nb": "O at 1.89, O at 1.91, O at 2.00, O at 2.03, O at 2.06, O at 2.11 Å", "unpaired_electrons_tried_in_either_method": [0], "starts": {"HSE06": 1, "r²SCAN": 8}, "largest_force_ev_per_angstrom": 0.019, "relaxed_positions_of_atoms_that_moved_over_0.15_angstrom": {"O54": [6.2, 10.6, 2.41], "O64": [7.65, 10.97, 0.06]}}, {"charge": "0", "unpaired_electrons": 1, "carriers": "on or beside the defect", "lowest_of_the_charges_tried_at_fermi_levels": "above 3.88 eV and below 4.63 eV", "formation_energy_in_r2scan_ev": 3.2, "bonds_of_the_added_Nb": "O at 1.94, O at 2.03, O at 2.03, O at 2.09, O at 2.18, O at 2.19 Å", "atoms_with_most_spin": [{"atom": "Nb110", "spin": 0.76}], "unpaired_electrons_tried_in_either_method": [1], "starts": {"HSE06": 2, "r²SCAN": 9}, "largest_force_ev_per_angstrom": 0.032, "relaxed_positions_of_atoms_that_moved_over_0.15_angstrom": {"Hf11": [2.81, 10.93, 0.76], "O44": [7.16, 8.53, 1.03], "O50": [2.66, 0.76, 10.26]}}, {"charge": "−1", "unpaired_electrons": 2, "carriers": "on or beside the defect", "lowest_of_the_charges_tried_at_fermi_levels": "above 4.63 eV", "formation_energy_in_r2scan_ev": 7.01, "correction_included_in_hse06_ev": 0.14, "bonds_of_the_added_Nb": "O at 2.03, O at 2.10, O at 2.16, O at 2.19, O at 2.20, O at 2.29 Å", "atoms_with_most_spin": [{"atom": "Nb110", "spin": 1.45}], "other_minima": [{"uncorrected_energy_over_this_in_hse06_ev": 0.19, "unpaired_electrons": 0}], "unpaired_electrons_tried_in_either_method": [0, 2], "starts": {"HSE06": 2, "r²SCAN": 13}, "largest_force_ev_per_angstrom": 0.01, "relaxed_positions_of_atoms_that_moved_over_0.15_angstrom": {"Hf11": [2.94, 10.91, 0.81], "O44": [7.3, 8.51, 1.09], "O45": [8.87, 3.01, 10.48], "O50": [2.67, 0.83, 10.23], "O56": [5.31, 9.63, 10.47], "O59": [4.17, 9.06, 0.93], "O91": [0.22, 10.46, 1.44], "O97": [2.09, 0.83, 1.06], "O107": [2.77, 10.72, 2.82]}}]}